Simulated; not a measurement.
{"fragment": "Ru(CH2CHCHCH2)(CO)3", "formula": "RuC7H6O3", "covered_by": "NH*, 12 in the cell, or 7.5 a nm²", "face": "Ru(0001)", "about": "Part of a network of reactions for the thermal atomic layer deposition of Ru on itself. The slab was cut from the crystal at rev-vdW-DF2's lattice (a = 2.711, c = 4.276 Å), and is 6.4 Å thick, with its lowest 50% of atoms held. In rev-vdW-DF2's tests of this slab with Cl, CO and an adatom, a finer k-mesh than the energies' moved an energy of adsorption by up to 0.01 eV (0.5%), a wider cell (where the site was the same) by 0.01 eV (0.6%), and more held layers by 0.07 eV (3.3%), where the percentages are of those energies' mean size.", "method": "Plane-wave PAW DFT in our DFT code. rev-vdW-DF2 made the structures and vibrations, from starts that learned potentials proposed, and r²SCAN+rVV10, optB88-vdW and RPBE are single points on those structures. optB88-vdW is close kin to rev-vdW-DF2, so their agreement shows little. RPBE has no dispersion, so it binds large fragments too weakly, to the slab and to each other. A star marks what is adsorbed. Energies are electronic, with no zero-point energy unless they say so. PET-MAD ran with D3 dispersion. The slab is Ru100, with its lowest 50 atoms held, in a cell of 1.59 nm² by 27.5 Å, with a dipole correction. Its k-mesh is 2×2 shifted for structures and 3×3 shifted for energies, which are extrapolated from a Gaussian smearing of 0.2 eV. Each energy had a search for lower electronic states. rev-vdW-DF2's also tested for a magnet, and the other methods have spin only where it found one. In a bond or a structure the slab's atoms are marked (s) and the layer's (l), and z is from the slab's highest atom under the layer alone. Atoms count as bonded within 1.22 times the sum of their covalent radii plus 0.1 Å, and hollows of different stacking aren't told apart. Wavenumbers are with the slab held still, so by the reduced mass the stretch of a bond to one of its atoms is too low, by up to about half where that atom is much the lighter. The layer is held still too, so the stretch of a heavy atom's bond to one of its light atoms can be several times too low. The layer's copies are spectators, and whatever the equation names is added to them. Every structure has that same count, which stay whole on the slab but are arranged anew, and its energy is taken against the layer alone, as its own search arranged it, which needn't be the lowest way. What is added can squeeze the spectators into the rest of a small cell, which can cost more than on a wide face at this coverage. Only a metal atom that is added, bare or in a complex, may bond to spectators, and not if one of its ligands is their like. Any other bond to one counts as another species, and so as another step. Whether such a layer would form, or last at a process's temperature, isn't tested here.", "the_layer_alone_in_rev-vdW-DF2": {"copies_by_their_bonds": {"N to 3 Ru": 12}}, "known_errors": ["Against 9 binding energies of H, O and small molecules on Ru, Rh and Ir, derived from measurements, the mean absolute error was 0.33 eV (29% of the mean size) in rev-vdW-DF2, 0.49 (43%) in r²SCAN+rVV10, 0.33 (29%) in optB88-vdW and 0.29 (25%) in RPBE. In rev-vdW-DF2, all of them were too strong. RPBE's error is mostly that of NH₃ and two alkanes, which it binds too weakly or not at all. In rev-vdW-DF2, 7 differences between them of over 0.2 eV (0.61 on average) were 25% off, and 100% had the right sign. So rev-vdW-DF2 missed our pass mark (0.2 eV and 25%, with differences under 50% off and 85% right in sign). Trends between faces are barely tested. No measured case had a halogen, a precursor or a large ligand, or was on Mo or a compound.", "In all 26 whole reactions that were checked against tabulated enthalpies (of metal halides, carbonyls and RuO₄), all four methods put the way from the gaseous precursor to the film too far uphill, by a mean 1.6 to 1.9 eV a molecule (47% to 57% of the mean size). Their spread doesn't show this error, and how it's shared among the steps is unknown.", "That check is of clean faces. Among spectators only two values were checked, water's binding among O on Ru and CO's barrier to burning among O on Rh (with 0.44 of a layer, against the measured 0.5), and the mean absolute error was 0.18 eV (20% of the mean size) in rev-vdW-DF2, 0.33 (37%) in r²SCAN+rVV10, 0.18 (21%) in optB88-vdW and 0.27 (30%) in RPBE. These are too few for a pass.", "A lower arrangement may exist. A fragment that is no step's reactant has seldom had such a start.", "Of 161 random states and tops on covered faces, a search twice as long from another seed found one lower by over 0.1 eV for 29 (18%), by 1.12 eV at most, and only a higher one for 25. It found one for 1 of the 2 that had none.", "In 14 random cases with no spin in the narrower cells, VASP's r²SCAN+rVV10 gave the saddles' heights over their two ends within 0.008 eV of this program's on average (1.0% of their mean size), and 0.04 eV at worst."], "search": "The learned potential PET-MAD relaxed 56 starts, and then 32 changes to the lowest. The starts brought the free molecule down onto the layer or into a hole in it, or took its poses from the clean face, so a lower form may lie behind a barrier. Some were set aside, as two spectators came within bonding distance (1 start). Another learned potential relaxed the lowest again. DFT relaxed 5 of the proposed structures.", "reaction": "Ru(CH2CHCHCH2)(CO)3(g) → Ru(CH2CHCHCH2)(CO)3*", "its_energy_eV": {"covered": {"rev-vdW-DF2": -2.82, "r²SCAN+rVV10": -3.38, "optB88-vdW": -2.68, "RPBE": 0.16, "range": "3.54 eV, 157% of their mean size (0.70 eV without RPBE)", "signs": "differ, but only by RPBE's"}, "clean": {"rev-vdW-DF2": -4.23, "r²SCAN+rVV10": -4.88, "optB88-vdW": -4.0, "RPBE": -1.61}}, "rise_from_the_clean_face_eV": {"rev-vdW-DF2": 1.41, "r²SCAN+rVV10": 1.51, "optB88-vdW": 1.32, "RPBE": 1.77, "range": "0.45 eV, 30% of their mean size (0.19 eV without RPBE)", "signs": "agree"}, "entrance": "PET-MAD pressed the molecule through the layer onto the slab and lifted it off in several ways, and DFT relaxed only the highest point of the lowest one or two, with the height of its centre held and springs that keep its bonds from stretching far, which can raise it. A point whose layer then moved by over 0.8 Å is passed over, so the easiest way in may be lower. It lay 4.8 Å from the slab, and at -0.16 eV against the free molecule in rev-vdW-DF2. So no clear barrier over the gas was seen, but the potential may hide one further in.", "in_rev-vdW-DF2": {"bonded": "Ru to 3 Ru; C to 1 Ru (×3); C to 3 Ru", "bonded_on_the_clean_face": "Ru to 3 Ru; C to 1 Ru (×3); C to 3 Ru (×2); H to 1 Ru", "bonds_to_the_slab_Å": {"Ru1–Ru(s)": [2.6, 2.69, 2.8], "C9–Ru(s)": [2.27], "C12–Ru(s)": [2.12], "C14–Ru(s)": [2.14], "C16–Ru(s)": [1.99, 2.08, 2.18]}, "own_bonds_Å": {"Ru1–C2": 2.24, "Ru1–C5": 2.19, "C2–C5": 1.42, "Ru1–C7": 2.35, "C5–C7": 1.42, "C7–C9": 1.45, "Ru1–C12": 1.94, "C12–O13": 1.2, "Ru1–C14": 2.01, "C14–O15": 1.19, "Ru1–O17": 2.3, "C16–O17": 1.25}, "bader_charge_e": -1.15, "bader_charges_e": {"Ru1": 0.67, "C2": -0.12, "C5": -0.09, "C7": -0.08, "C9": -0.15, "C12": 0.7, "O13": -1.15, "C14": 0.74, "O15": -1.14, "C16": 0.43, "O17": -1.1}, "work_function_eV": {"the_layer_alone": 3.21, "with_it": 3.77}, "wavenumbers_cm-1": "66 85 95 125 131 156 164 171 194 215 237 252 268 281 302 337 379 403 417 418 427 443 463 474 494 546 549 632 743 874 896 902 935 967 1008 1150 1198 1218 1293 1392 1435 1451 1487 1682 1748 2955 3018 3040 3043 3054 3131", "to_the_nearest_spectators_Å": ["O15–H(l) 2.16", "O13–H(l) 2.31", "H10–N(l) 2.67"], "structure_Å": "Ru1 0.00 0.00 2.09; C2 0.00 0.17 4.32; H3 0.23 -0.74 4.88; H4 0.63 1.03 4.53; C5 -1.31 0.33 3.81; H6 -2.02 -0.50 3.89; C7 -1.66 1.41 2.96; H8 -1.11 2.35 3.07; C9 -2.88 1.47 2.17; H10 -3.41 2.43 2.28; H11 -3.56 0.62 2.35; C12 0.93 1.70 2.00; O13 1.46 2.48 2.74; C14 1.83 -0.82 2.13; O15 2.63 -1.10 2.97; C16 -1.13 -2.26 1.26; O17 -0.92 -2.08 2.48; Ru(s) 0.41 1.58 -0.05; Ru(s) 1.70 -0.76 0.00; Ru(s) -1.00 -0.77 -0.18; Ru(s) -2.41 1.53 -0.05; Ru(s) -2.33 -3.06 -0.11; Ru(s) 0.36 -3.11 -0.08; H(l) 4.24 -2.31 2.18; H(l) 0.51 4.52 2.20; N(l) -2.35 4.62 1.18"}, "notes": ["Ru(CH2CHCHCH2)(CO)3* is bound differently on the clean face (Ru to 3 Ru; C to 1 Ru (×3); C to 3 Ru (×2); H to 1 Ru), so the two faces' values are of unlike states."], "notes_on_the_results": {"doubts": ["Ru(CH2CHCHCH2)(CO)3* has a ligand that touches its Ru only by another atom than the usual C, which is 2.66 Å away.", "Ru(CH2CHCHCH2)(CO)3* on the clean face has a ligand that touches its Ru only by another atom than the usual C, which is 2.66 Å away."]}, "run_times": ["a search for a fragment's layers with the learned potential PET-MAD (162 atoms): 2,599 s on 16 vCPUs (AMD EPYC).", "anneals by molecular dynamics, and relaxations with a learned potential, and not DFT (124 atoms): 93 s on one shared H100.", "relaxations with a learned potential, and not DFT, 2 runs (124 to 141 atoms): 1 to 2 s each on one shared H100.", "rev-vdW-DF2 relaxation of a slab in our DFT code, 9 runs (124 to 141 atoms): 105 to 1,342 s each on 16 vCPUs (AMD EPYC, Intel Xeon).", "rev-vdW-DF2 single point on a slab in our DFT code, with a search for lower electronic states, 4 runs (124 atoms): 66 to 900 s each on 16 vCPUs (AMD EPYC).", "a search for a fragment's poses with the learned potential PET-MAD (117 atoms): 2,322 s on 16 vCPUs (AMD EPYC).", "a search for a fragment's poses among spectators with the learned potential PET-MAD (141 atoms): 1,365 s on 16 vCPUs (AMD EPYC).", "r²SCAN+rVV10 single point on a slab in our DFT code, with a search for lower electronic states, 4 runs (124 to 141 atoms): 358 to 1,631 s each on 16 vCPUs (AMD EPYC, Intel Xeon).", "optB88-vdW single point on a slab in our DFT code, with a search for lower electronic states, 4 runs (124 to 141 atoms): 111 to 225 s each on 16 vCPUs (AMD EPYC).", "RPBE single point on a slab in our DFT code, with a search for lower electronic states, 4 runs (124 to 141 atoms): 78 to 174 s each on 16 vCPUs (AMD EPYC).", "a run of our DFT code that needed more memory, 4 runs (124 to 141 atoms): 381 to 1,198 s each on 16 vCPUs (AMD EPYC, Intel Xeon).", "rev-vdW-DF2 single point on a slab in our DFT code, with a search for lower electronic states, 4 runs (124 to 141 atoms): 452 to 1,115 s each on 32 vCPUs (AMD EPYC, Intel Xeon).", "rev-vdW-DF2 force constants of an adsorbate by finite differences in our DFT code, 3 runs (141 atoms): 2,032 to 2,727 s each on 16 vCPUs (AMD EPYC, Intel Xeon).", "rev-vdW-DF2 relaxation with a molecule's height held in our DFT code, with the learned potential PET-MAD choosing the steps, 2 runs (141 atoms): 486 to 2,186 s each on 16 vCPUs (AMD EPYC, Intel Xeon)."]}